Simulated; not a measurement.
{"formula": "AuGaS2", "space_group": "Cc", "property": "point defect", "of": {"defect": "N on S's site", "site": ["S", "4a", 0.2568, 0.1706, 0.7707]}, "method": {"name": "HSE06 supercell at one k-point, with the atoms held where r²SCAN left them after a search in PBEsol, and corrected for its size", "program": "VASP 6.6.1, with our DFT code for the band gap and the permittivities, and pydefect 0.10.1 for the correction", "known_error": "Only two deep acceptors' levels were checked, which were 0.06 and 0.13 eV deeper than measured; it binds localised holes less deeply than our study in r²SCAN, by up to 2 eV in the widest gaps."}, "notes": ["Only the nearest neighbours are listed, so longer bonds may be left out.", "The remaining notes are on the crystal's structure and ground state.", "The gap in r²SCAN is typically 20 to 30% too narrow, by our tests.", "With spin–orbit coupling a gap in r²SCAN is usually too narrow, so it needn't be nearer the real one than the gap without."], "caution": "The crystal's structure or ground state is in some doubt; see the notes after the results.", "values": {"host_band_gap_eV": 2.15, "stable_charges": [0, -1], "further_charges_may_be_stable": true, "transition_levels": [{"charges": "0/-1", "above_valence_band_eV": 0.4, "below_conduction_band_eV": 1.74}]}, "structure": {"cell": {"a": 8.648, "b": 8.611, "c": 6.265, "beta": 131.18}, "sites": [["Au", "4a", 0, 0.0125, 0], ["Ga", "4a", 0.0865, 0.3797, 0.4597], ["S", "4a", 0.1691, 0.38, 0.1793], ["S", "4a", 0.2568, 0.1706, 0.7707]], "relaxed_in": "r²SCAN", "starting_structure": "a calculated one from the Alexandria database"}, "ground_state": {"method": "r²SCAN", "program": "our DFT code", "energy_above_hull_meV_per_atom": 34, "magnetic_order": "none"}, "notes_on_the_results": {"notes": ["Charges from +1 to −1 were calculated, in a supercell of 48 atoms whose images lie 10.6 Å apart. There, at one mean-value k-point, away from Γ, VASP relaxed ten defect structures with PBEsol, and then, with r²SCAN, the best at each charge that the defect held. A relaxation stops, often at its first step in the second functional, once it is predicted to gain under 4 meV more in the first or 8 meV in the second, and that gain is counted. One that runs out of steps may have up to 50 meV left. The size correction (after Kumagai and Oba) uses a static permittivity of 8.5 to 10.8 by axis. Of two sites it is on the one that is lowest at a charge of −1, by 0.13 eV in PBEsol. Its other charges were started only there, and on another site its levels may differ.", "VASP then ran HSE06 on three of the defect's structures and on the perfect cell, with the atoms held. Those are the states that were stable in r²SCAN or might become so, and the hybrid hasn't tested any other charge. The valence-band top is the perfect cell's highest level, moved by r²SCAN's step from its k-point to the true top, and the gap of 2.1 eV is HSE06's by our DFT code. These values leave out spin–orbit coupling, which narrows the ground state's gap by 0.15 eV.", "As the Fermi level rises through the gap, the defect's charge goes from 0 to −1. (0/−1) lies 0.40 eV above the valence-band top and 1.74 eV below the conduction-band bottom. No positive state was found to be stable in the gap (but no starting structure put a second hole into the first one's distortion).", "Counting from the valence-band top, the study from r²SCAN's energies, in the same gap, has (0/−1) at 0.42 eV. That study's energy at a charge of 0 isn't plain r²SCAN's, whose self-interaction tends to spread a carrier. The trapped hole's energy is taken from its orbital, as calculated in the same structure without that carrier.", "At a charge of −1, it has 2 Ga at 1.86 to 1.89 Å and 1 Au at 2.04 Å, where S had 2 Ga at 2.30 to 2.33 Å and 1 Au at 2.31 Å, and lies 0.3 Å off the site. At a charge of 0, with one unpaired electron and 71% of the atoms' spin on one N, it has 2 Ga at 1.93 to 1.97 Å and 1 Au at 2.00 Å, where S had 2 Ga at 2.30 to 2.33 Å and 1 Au at 2.31 Å, and lies 0.5 Å off the site.", "With self-interaction taken out, the study in r²SCAN traps a hole 0.42 eV from the valence-band top, at a charge of 0. Methods can differ by half an eV or more on such a carrier, even on one structure.", "The remaining notes are on the crystal's structure and ground state.", "Learned potentials relaxed some other structures of this formula and put them higher, and DFT didn't calculate them, so one may still be lower."]}, "run_times": {"this_property": ["Our DFT code, r²SCAN single point (8 atoms, 60 k-points): 22 s on 4 vCPUs (Intel Xeon).", "Our DFT code, HSE06 single point with band energies (8 atoms, 60 k-points, bands at 4 k-points): 75 s on 16 vCPUs (Intel Xeon).", "Our DFT code, r²SCAN single point with band energies (8 atoms, 5×5×5 k-mesh, bands at 4 k-points): 6 s on 4 vCPUs (AMD EPYC).", "Our DFT code, r²SCAN DFPT Γ-point phonons, permittivity and Born charges with their ground state (8 atoms, 100 k-points, further k-points of its own for the field's response): 90 s on 16 vCPUs (Intel Xeon).", "pydefect, finite-size charge corrections, 15 runs: 2 to 3 s each on 4 vCPUs, summing to 31 s.", "Its runs, timed or not, include those on the perfect crystal, and the semilocal search for the defect's structures."]}}